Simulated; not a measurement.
{"formula": "CsKC4N6", "space_group": "C2/c", "property": "Bader charges", "method": {"name": "r²SCAN, with Bader's analysis of the density", "program": "our DFT code", "known_error": "In our tests on over 100 crystals, our DFT code's and VASP's mean charges of an element differed by 0.01 e in the median, and by about 0.3 e at most, in perchlorates, where our DFT code's match a calculation with all the electrons."}, "notes": ["Sites are numbered by element in the order of the structure's list, and are given only where an element's atoms differ by 0.05 e or more.", "A Bader charge is not an oxidation state: in a salt it's usually smaller, and in an alloy it also counts how the atoms share the space.", "Our own script averages the atoms' charges, and gives any maximum of the density on a bond between two like atoms of a non-metal or metalloid to those atoms.", "The remaining notes are on the crystal's structure and ground state.", "The gap in r²SCAN is typically 20 to 30% too narrow, by our tests."], "structure": {"cell": {"a": 13.958, "b": 9.933, "c": 14.553, "beta": 117.99}, "sites": [["Cs", "8f", 0.1869, 0.0685, 0.4159], ["K", "8f", 0.0459, 0.2496, 0.6319], ["C", "8f", 0.0169, 0.4015, 0.1092], ["C", "8f", 0.1114, 0.0959, 0.1231], ["C", "8f", 0.1735, 0.3905, 0.2617], ["C", "8f", 0.2458, 0.3024, 0.8855], ["N", "8f", 0.0637, 0.0372, 0.1587], ["N", "8f", 0.0636, 0.3615, 0.4598], ["N", "8f", 0.1043, 0.4571, 0.181], ["N", "8f", 0.1534, 0.1611, 0.0736], ["N", "8f", 0.1569, 0.2642, 0.8577], ["N", "8f", 0.2419, 0.3401, 0.3366]], "relaxed_in": "r²SCAN", "starting_structure": "a calculated one from the Materials Cloud three-dimensional crystals database, as copied in the data set Massive Atomic Diversity"}, "values": {"mean_charges_e": {"Cs": 0.91, "K": 0.89, "C": 1.73, "N": -1.45}, "charges_of_unlike_sites_e": {"N1": -1.41, "N2": -1.41, "N3": -1.53, "N4": -1.54, "N5": -1.41, "N6": -1.41}, "mean_basin_volumes_Å3": {"Cs": 37.8, "K": 21.1, "C": 7.7, "N": 21.1}}, "ground_state": {"method": "r²SCAN", "program": "our DFT code", "energy_above_hull_meV_per_atom": 124, "magnetic_order": "none"}, "notes_on_the_results": {"notes": ["The basins leave out 3% of the cell, where the density is under 0.001 electrons per bohr³."]}, "run_times": {"this_property": ["Our DFT code, r²SCAN single point with Bader charges (48 atoms, 50 k-points): 27 s on 16 vCPUs (AMD EPYC)."]}}